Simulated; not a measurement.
{"formula": "LaYCu3", "space_group": "Cmcm", "property": "plasma frequency and Fermi velocity", "method": {"name": "r²SCAN", "program": "The DFT code and BoltzTraP2 26.3.1", "known_error": "In our tests on 28 metals, its plasma frequencies missed the measured ones by 13% in the median and were mostly too high, most of all in the magnets Fe and FeSn, at 1.7 and 2.6 times the measured."}, "notes": ["BoltzTraP2 interpolated the bands from 468 irreducible k-points. The sums over the Fermi surface are at 300 K, without spin–orbit coupling. The plasma frequency is Drude's, unscreened. All electrons are taken to have one mean free path λ, which isn't calculated. Correlations that make electrons heavier are left out."], "values": {"plasma_frequency_eV": 3.63, "rms_fermi_velocity_1e5_m_per_s": 3.93, "resistivity_times_mean_free_path_1e-16_ohm_m2": 15.9, "lowest_plasma_frequency_eV": 3.06, "highest_plasma_frequency_eV": 4.33, "resistivity_times_mean_free_path_along_best_axis_1e-16_ohm_m2": 11.2, "resistivity_times_mean_free_path_along_worst_axis_1e-16_ohm_m2": 22.9}, "structure": {"cell": {"a": 3.82, "b": 26.065, "c": 4.23}, "sites": [["La", "4c", 0, 0.0722, 0.25], ["Y", "4c", 0, 0.7956, 0.25], ["Cu", "4c", 0, 0.3792, 0.25], ["Cu", "4c", 0, 0.4752, 0.25], ["Cu", "4c", 0, 0.6745, 0.25]], "relaxed_in": "r²SCAN", "starting_structure": "a calculated one from the Alexandria database"}, "ground_state": {"method": "r²SCAN", "program": "dft", "energy_above_hull_meV_per_atom": 13, "magnetic_order": "none"}, "notes_on_the_results": {"notes": ["The plasma frequency is 4.33 eV along c, 3.39 along a and 3.06 along b, with a root mean square of 3.63. On their own k-mesh, these sums have 0.69 states per eV and atom at the Fermi level.", "The resistivity times λ is 11.2 × 10⁻¹⁶ Ω m² along c, 18.1 along a and 22.9 along b, with a harmonic mean of 15.9."]}, "run_times": {"this_property": ["r²SCAN single point with band energies, 5 runs (10 atoms, 200 k-points): from 12 s (bands at 96 k-points) to 26 s (bands at 468 k-points) on 16 vCPUs, summing to 98 s.", "BoltzTraP2, band interpolation and Boltzmann transport, 3 runs (10 atoms): from 5 s (9 bands, 96 irreducible k-points) to 6 s (10 bands, 468 irreducible k-points) on 4 vCPUs (AMD EPYC), summing to 17 s.", "Together these used 27 vCPU-minutes."]}}